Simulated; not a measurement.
{"formula": "LiCe2TiO6", "space_group": "P2_1/c", "property": "orbital make-up of the electronic states", "method": {"name": "r²SCAN+U (U = 1 eV on Ce and 1.4 eV on Ti), with Löwdin's projections of the states", "program": "dft", "known_error": "We haven't tested it with a U on an f shell, and without a U another choice of orbitals often changes a share by 10 to 60% of itself, and typically moves a centre by 0.1 eV, or by 0.3 for an early metal's d and 0.7 for a metal's p."}, "notes": ["The DFT code projects the states on free atoms' orbitals, made orthogonal by Löwdin's method, and our own script averages over energy, so counts and shares are approximate.", "A shell's centre is the mean energy of the middle 80% of its filled states, over all its element's atoms, and its marks are the means around their 10% and 90% points. Its count includes its share of the bonds, so a formally empty shell has one too.", "What a shell has below the lowest energy that is counted, as in the 2s bands of N, O and F, is left out, so its count can be short.", "Energies are from the valence-band top, and states are counted down to −12 eV. A shell may have gaps between its marks, so its centre is a mean and needn't be a level. Weight in a distant band can pull a mark far out, and the centre too.", "The U lowers the filled states of the shell that it acts on and raises the empty ones, so these figures depend on its size.", "The shares of the highest filled and the lowest empty state are means over any states that are degenerate with them. Those within 0.3 eV can differ, since a flatter band nearby can outweigh that state.", "Most metals' empty p shells aren't projected on, so their neighbours' counts and shares take in part of that weight.", "The d shell of Ce is wide enough to take in part of the neighbours' states, so its weight in the filled states can be too high.", "These states are calculated without spin–orbit coupling, which would split Ce 4f.", "The remaining notes are on the crystal's structure and ground state.", "In our tests on UO₂, CeO₂ and CeF₃, the gap in r²SCAN+U was about 1 to 3 eV too narrow (against the measured gaps in Chen and Kaltsoyannis, J. Phys. Chem. C 126, 11426, 2022; Lukens et al., Chemical Science, 2023; and Itoh et al., Journal of Luminescence, 2009).", "r²SCAN+U can choose the wrong magnetic order, or give one to a crystal that really has none."], "caution": "The crystal's structure or ground state is in some doubt; see the notes after the results.", "structure": {"cell": {"a": 5.404, "b": 5.686, "c": 9.36, "beta": 124.59}, "sites": [["Li", "2a", 0, 0, 0], ["Ce", "4e", 0.2316, 0.0648, 0.7483], ["Ti", "2d", 0.5, 0, 0.5], ["O", "4e", 0.1519, 0.1821, 0.4467], ["O", "4e", 0.2601, 0.7086, 0.4396], ["O", "4e", 0.3696, 0.04, 0.2592]], "relaxed_in": "r²SCAN+U (U = 1 eV on Ce and 1.4 eV on Ti)", "starting_structure": "a calculated one from the Alexandria database"}, "values": {"filled_shells": {"Ce 5d": {"electrons_per_atom": 1.3, "centre_eV": -4.51, "lower_mark_eV": -5.5, "upper_mark_eV": -2.9}, "Ce 4f": {"electrons_per_atom": 0.9, "centre_eV": -1.45, "lower_mark_eV": -4.2, "upper_mark_eV": 0.0}, "Ti 3d": {"electrons_per_atom": 1.9, "centre_eV": -4.7, "lower_mark_eV": -5.5, "upper_mark_eV": -3.5}, "O 2p": {"electrons_per_atom": 4.8, "centre_eV": -3.73, "lower_mark_eV": -5.3, "upper_mark_eV": -2.3}}, "shares_within_0.3_eV_of_the_valence_band_top_percent": {"Ce 4f": 97, "O 2p": 2, "Ti 3d": 1}, "shares_within_0.3_eV_of_the_conduction_band_bottom_percent": {"Ce 4f": 93, "O 2p": 5, "Ti 3d": 1, "Ce 5d": 1}, "shares_of_the_highest_filled_state_percent": {"Ce 4f": 97, "O 2p": 2}, "shares_of_the_lowest_empty_state_percent": {"Ce 4f": 95, "O 2p": 3, "Ce 5d": 1, "Ti 3d": 1}}, "ground_state": {"method": "r²SCAN+U", "program": "dft", "energy_above_hull_meV_per_atom": 46, "magnetic_order": "antiferromagnetic", "kind_of_order_is_decided_in_this_method": false}, "notes_on_the_results": {"notes": ["The remaining notes are on the crystal's structure and ground state.", "The magnetic order is undecided, since the lowest states are too close to rank with confidence.", "The electrons with a U may settle in several states, and this is the lowest that a search found in this cell."]}, "run_times": {"this_property": ["r²SCAN+U single point with density of states (40 atoms, 5×5×5 k-mesh, 392-point k-mesh for the density of states, spin-polarised): 25 min on 16 vCPUs (Intel Xeon)."]}}